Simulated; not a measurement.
{"formula": "Sc2Ge2O7", "space_group": "C2/m", "property": "point defect", "of": {"defect": "Cl on O's site", "site": ["O", "2c", 0, 0, 0.5]}, "method": {"name": "r²SCAN supercell at one k-point, searched from several starting structures in PBEsol, relaxed in VASP, given its energies by single points in our DFT code, corrected for its size, and set against HSE06's band edges", "program": "VASP 6.6.1 for the supercells' structures, with our DFT code for their energies, our DFT code for the band edges and the permittivity, and pydefect 0.10.1 for the correction", "known_error": "Twenty donors' levels were 0.15 eV from measured ones on average, but the seven deeper than 0.1 eV were 0.4 off and the worst 1.4; formation energies were 0.5 eV off for Schottky and Frenkel pairs, nearly all in halides, and a like calculation of neutral oxygen vacancies was 0.8 eV off. All those tests but the oxygen vacancies' had VASP's energies for the supercells, and not our DFT code's. The cells weren't relaxed again in our DFT code, which would usually change the energies only slightly."}, "notes": ["The remaining notes are on the crystal's structure and ground state.", "The gap in r²SCAN is typically 20 to 30% too narrow, by our tests."], "caution": "Some of these results are doubtful; see the notes after them.", "structure": {"cell": {"a": 6.569, "b": 8.696, "c": 4.921, "beta": 102.68}, "sites": [["Sc", "4g", 0, 0.3093, 0], ["Ge", "4i", 0.2369, 0, 0.4039], ["O", "2c", 0, 0, 0.5], ["O", "4i", 0.4128, 0, 0.7296], ["O", "8j", 0.2382, 0.1669, 0.2046]], "relaxed_in": "r²SCAN", "starting_structure": "a calculated one from the Open Quantum Materials Database"}, "values": {"host_band_gap_eV": 6.33, "stable_charges": [1], "further_charges_may_be_stable": true, "transition_levels": [], "formation_energy_with_fermi_level_at_valence_band_top_eV": {"+1": -2.32}, "formation_energy_with_fermi_level_in_mid_gap_eV": 0.85, "growth_for_these_energies": {"favours_the_defect": "most", "chemical_potentials_from_elements_at_0_K_eV": {"Cl": -1.44, "O": -2.73}, "in_equilibrium_with": ["elemental Ge", "solid GeO₂ from the Materials Project", "solid ScOCl (structure by analogy)"]}}, "ground_state": {"method": "r²SCAN", "program": "our DFT code", "energy_above_hull_meV_per_atom": 11, "magnetic_order": "none"}, "notes_on_the_results": {"notes": ["The perfect crystal gains by a distortion that a defect or a carrier set off in another calculation, so it is probably unstable at 0 K, and these numbers are for the undistorted form.", "Charges from +1 to −1 were calculated, in a supercell of 66 atoms whose images lie 9.8 Å apart. There, at one mean-value k-point, away from Γ, VASP relaxed ten defect structures with PBEsol, and then, with r²SCAN, the best at each charge that the defect held. A relaxation stops, often at its first step in the second functional, once it is predicted to gain under 4 meV more in the first or 8 meV in the second, and that gain is counted. One that runs out of steps may have up to 50 meV left. The size correction (after Kumagai and Oba) uses a static permittivity of 12 to 43 by axis. Of three sites it is on the one that is lowest at a charge of +1, by 0.21 and 1.02 eV in PBEsol. Its other charges were started only there, and on another site its levels may differ.", "Aligned by the mean electrostatic potential, HSE06's valence-band top lies 0.78 eV below r²SCAN's, and its conduction-band bottom 0.45 eV above r²SCAN's, whose gap is 5.11 eV with the supercell's settings. Unless it is said below, a deep level stays put while those edges move, so its depth changes by that edge's shift.", "The formation energies and levels are from single points in our DFT code with r²SCAN, at the same k-point, on the structures that VASP relaxed: the perfect cell's and the defect's at charges of +1, 0 and −1. The elements' energies are our DFT code's too, as the chemical potentials are. The structures, the spins and the orbitals that decide which states count are VASP's. So are r²SCAN's own gap and band edges above.", "At a charge of +1, it has 2 Ge at 2.30 Å, 2 O at 2.69 to 2.74 Å and 1 Sc at 3.11 Å, where O had 2 Ge at 1.72 Å and 2 O at 2.70 to 2.77 Å, and lies 0.6 Å off the site. At a charge of −1, it has 2 Ge at 2.23 to 2.55 Å, 2 O at 2.67 Å and 1 Sc at 2.80 Å, where O had 2 Ge at 1.72 Å and 2 O at 2.70 to 2.77 Å, and lies 0.9 Å off the site, and one O atom has moved 1.6 Å away from the defect's site.", "These energies put the crystal 3 meV per atom above its competing phases of other formulas, which is within the functional's error, so it is taken as level with them, which narrows the chemical potentials' range or fixes them.", "At a charge of −1, but for the move of the conduction-band bottom to HSE06's, electrons are bound hardly more deeply than in the perfect crystal, if at all, and may lie on the host. So that charge isn't counted. Whether a charge more negative than +1 is stable isn't known, since that turns on an energy that this method can't give.", "These numbers aren't settled, and are only for information. With the Fermi level at the valence-band top, the formation energy came out at 3.33 eV at a charge of 0 and 7.49 eV at −1. Counted from the valence-band top, the runs put the level (+1/−1) at 4.90 eV.", "Cl₂ and O₂ are taken as no richer than at 1000 K and 1 bar, and all else is at 0 K. With the Fermi level less than 2.32 eV above the valence-band top its energy is below zero, so it would form until it had pushed the Fermi level back.", "Only the nearest neighbours are listed, so longer bonds may be left out. HSE06 often makes so wide a gap too narrow, by a few tenths of an eV or, in the widest, by over 2 eV, so levels may lie further from one edge or both than is given, and one just inside the true gap may be missed. The edges' error also passes into the formation energies of charged states, and of those with a shallow or localised carrier.", "The remaining notes are on the crystal's structure and ground state.", "The crystal lies 11 meV per atom above another structure of this formula, one from the Materials Project in space group Fd-3m."]}, "run_times": {"this_property": ["Our DFT code, r²SCAN single point, 5 runs: from 5 s (11 atoms, 80 k-points) to 45 s (66 atoms, 1 k-point, spin-polarised) on 4 vCPUs, summing to 2.2 min.", "Our DFT code, HSE06 single point with band energies (11 atoms, 48 k-points, bands at 2 k-points): 27 s on 16 vCPUs (AMD EPYC).", "Our DFT code, r²SCAN single point with band energies (11 atoms, 144 k-points, bands at 4 k-points): 7 s on 4 vCPUs (AMD EPYC).", "Our DFT code, r²SCAN DFPT Γ-point phonons, permittivity and Born charges with their ground state (11 atoms, 80 k-points, further k-points of its own for the field's response): 20 s on 16 vCPUs (AMD EPYC).", "pydefect, finite-size charge corrections, 9 runs: 2 to 3 s each on 4 vCPUs (AMD EPYC), summing to 22 s.", "Its runs, timed or not, include those on the perfect crystal, and any on an element, but not those behind its hull of competing phases."]}}